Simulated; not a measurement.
{"formula": "TlRhF5", "space_group": "C2/c", "property": "relaxed structure and formation energy", "method": {"name": "r²SCAN", "program": "our DFT code", "known_error": "On oxides and halides in our tests, it missed measured formation enthalpies by 0.07 eV per atom and volumes by 1% on average. Its competing phases and elements may have used any of our builds. Put on one zero, their energies agreed within 0.13 meV per atom in nine of ten, but about one magnetic run in fifty ended in another state."}, "notes": ["DFT took every step of the relaxation. No distortion of lower symmetry was looked for, except any that an order of spins or orbitals brings, so the crystal may be unstable against one.", "The values with spin–orbit coupling rest on a further run, with no atom moved and the spins started along c. All the others leave it out. In our tests on six compounds, our DFT code and VASP differed by 0.01 eV per atom on average in the coupling's effect on the formation energy.", "The hull is built from a list of measured and predicted phases of these elements, in the same method. Most of those were relaxed by a learned potential and then loosely by DFT, which in a few left the potential's cell as it was.", "In our tests the cohesive energies of 22 transition metals missed by 0.4 eV per atom on average, and a compound carries its elements' errors in proportion.", "Without spin–orbit coupling, which lowers free atoms of Tl, Pb, Bi and Po, the cohesive energy is too high.", "A label such as F1 counts that element's sites, in the structure's order.", "The formation energy is relative to hcp Tl, fcc Rh and F₂ molecules.", "Our list of phases has no other structure of this formula, so none was compared.", "Its gap is called direct or indirect in the zone of the magnetic cell, which is twice as large as the crystal's primitive cell and folds its bands.", "The magnetic orders were compared without spin–orbit coupling, which is strong on Rh, and can change which is lowest.", "r²SCAN can choose the wrong magnetic order, or give one to a crystal that really has none."], "caution": "Some of these results are doubtful; see the notes after them.", "values": {"formation_energy_eV_per_atom": -1.818, "energy_above_hull_meV_per_atom": 95, "cohesive_energy_eV_per_atom": 3.52, "band_gap_eV": 0.75, "gap_is_direct": true, "least_direct_gap_eV": 0.75, "density_g_per_cm3": 5.56, "volume_Å3_per_atom": 17.15, "magnetic_order": "antiferromagnetic", "kind_of_order_is_decided_in_this_method": true, "net_moment_μB_per_formula_unit": 0.0, "formation_energy_with_spin_orbit_eV_per_atom": -1.793, "band_gap_with_spin_orbit_eV": 0.7, "dimensions_of_bonding": 3, "is_polar": false, "nearest_neighbours_Å": {"Rh–F": 1.89, "Tl–F": 2.64}, "neighbours": {"Tl": "7 F at 2.64 to 3.06 Å", "Rh": "6 F (2 at 1.89, 2 at 1.90 and 2 at 1.99 Å) [RhF₆ octahedron, angles 85 to 95°]", "F1": "2 Rh at 1.99 Å (140° apart) and 1 Tl at 2.89 Å", "F2": "1 Rh at 1.90 Å and 2 Tl at 2.64 and 3.06 Å", "F3": "1 Rh at 1.89 Å and 1 Tl at 2.66 Å (Rh–F–Tl 145°)"}, "shortest_distances_of_other_pairs_Å": {"Rh–Rh": 3.73, "Tl–Tl": 3.74}, "lowest_mixture_of_other_formulas": [{"formula": "Tl2RhF7", "space_group": "P2_1/c", "share_of_atoms": 0.714, "formation_energy_eV_per_atom": -1.955, "structure_is_by_analogy": true}, {"formula": "RhF3", "space_group": "R-3c", "share_of_atoms": 0.286, "formation_energy_eV_per_atom": -1.811, "structure_is_from": "the Materials Project"}], "energy_above_that_mixture_meV_per_atom": 95}, "structure": {"cell": {"a": 9.399, "b": 7.408, "c": 7.462, "beta": 112.45}, "sites": [["Tl", "4e", 0, 0.4831, 0.25], ["Rh", "4a", 0, 0, 0], ["F", "4e", 0, 0.0926, 0.25], ["F", "8f", 0.0807, 0.2302, 0.9777], ["F", "8f", 0.2009, 0.0936, 0.6262]], "relaxed_in": "r²SCAN", "before_relaxation": {"source": "a calculated one from the Alexandria database", "space_group": "C2/c", "cell": {"a": 9.668, "b": 7.558, "c": 7.669, "beta": 112.5}, "sites": [["Tl", "4e", 0, 0.4794, 0.25], ["Rh", "4a", 0, 0, 0], ["F", "4e", 0, 0.0854, 0.25], ["F", "8f", 0.0648, 0.2391, 0.9773], ["F", "8f", 0.2048, 0.0763, 0.6209]]}}, "notes_on_the_results": {"notes": ["Through its 7 F, Tl shares edges with 2 Tl and 2 Rh, and corners with 4 Rh. Through its 6 F, Rh shares edges with 2 Tl, and corners with 4 Tl and 2 Rh (Rh–F–Rh 140°).", "Started from a learned potential's guess instead, DFT relaxes the crystal into another form, which isn't clearly lower.", "Without a U, the gap in r²SCAN of a compound with moments on an open d shell can be several times too narrow."]}, "run_times": {"relaxation_and_ground_state": ["The learned potential PET-MAD, first guess at the structure, which DFT may not use (14 atoms): 13 s on 4 vCPUs (AMD EPYC).", "Our DFT code, r²SCAN single point, 9 runs (14 atoms): from 12 s (48 k-points, light settings) to 23 s (48 k-points, spin-polarised, light settings) on 4 vCPUs (Intel Xeon), summing to 2.6 min.", "Our DFT code, r²SCAN single point, 20 runs: from 6 s (28 atoms, 48 k-points, spin-polarised, light settings) to 32 s (14 atoms, 6×6×6 k-mesh, spin-polarised) on 16 vCPUs, summing to 4.9 min.", "Our DFT code, r²SCAN relaxation, 5 runs: from 16 s (14 atoms, 180 k-points, spin-polarised, 2 steps) to 58 s (28 atoms, 90 k-points, spin-polarised, 5 steps) on 16 vCPUs (Intel Xeon), summing to 2.2 min.", "Our DFT code, r²SCAN single point with band energies, 3 runs (28 atoms, spin-polarised): from 7 s (24 k-points, bands at 13 k-points) to 45 s (90 k-points, bands at 20 k-points) on 16 vCPUs, summing to 78 s.", "Our DFT code, r²SCAN+SOC single point with band energies (28 atoms, 24 k-points, bands at 13 k-points): 24 s on 16 vCPUs (AMD EPYC).", "Together these used 2.5 vCPU-hours."]}}